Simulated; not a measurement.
{"film": "amorphous In–Zn oxide (In:Zn = 5:1)", "defect": "one added H", "method": "Plane-wave PAW DFT in VASP 6.6.1, with the potentials In_d, Ga_d_GW, Zn, O and H, at 450 eV, in a periodic amorphous cell of about 72 metal atoms, made self-consistent at the one k-point (¼, ¼, ¼). Each run begins with a rough one in PBEsol, which in a charged cell gives a BRMIX warning, as it starts from neutral atoms. Every run is a single point at a structure that r²SCAN relaxed in our DFT code, in a cell that a learned potential had quenched. A defect's structure is a minimum from a search about one site. It needn't be the lowest there, nor its charge the stable one. The cell has one defect for about 100 O, and a uniform background cancels any charge. Its O are matched to the perfect film's by the least movement, which also names any vacant site, and a distance from the defect is from the nearest of that site and its H. r²SCAN and LAK are meta-GGAs, and HSE06 is a screened hybrid. A shift is a core electron's binding energy, as XPS sees it, less its element's mean in the perfect cell. An initial-state shift has no hole, and is that of the depth of r²SCAN's 1s level, for the metals too. A shift with the hole comes from the cost in total energy of taking an electron from one atom's O 1s, In 3d, Ga 2p or Zn 2p shell and out of the cell, while the valence electrons relax, without spin, and the atoms and the other core electrons are held. That cost less the 1s level's depth is set against its mean over eight O, or two atoms of that metal, drawn at random from the perfect cell, and the difference is added to the initial-state shift. A defect's cell is aligned with the perfect one on the levels of the half of the atoms that lie furthest from the defect. The atoms described are any hydroxyl's O, the nearest metal to any H on metal and, where electrons are trapped, the nearby metal or pair of metals whose spheres gain most s electrons in r²SCAN. Beside an H, those must also match the metals that hold the electrons in our DFT code. If that leaves no O or no metal, the most changed one is added, which is that within 4 Å whose 1s level the defect moves most, up or down. In, Ga and Zn count as bonded to O within 2.65, 2.35 and 2.5 Å, and to H within 2.45, 2.2 and 2.25, and H to O within 1.3.", "film's_making": "The film is modelled by 7 cubic, periodic and stoichiometric cells of 174 atoms, with no surface and no hydrogen of their own. A learned potential cooled each from a melt, at 30 K/ps from 1,900 to 700 K, at no pressure. Most compositions were cooled more slowly, but those like this one then tend to crystallise. 1 more of this film's cells was dropped for beginning to crystallise. r²SCAN relaxed the cells to zero pressure, though a cube keeps a shear stress of about 1 GPa, and aged them: it put a vacancy (neutral, and +2) or a proton at each O, or a hydride beside each metal atom, relaxed, undid that and relaxed again, and kept any form that was over 0.04 eV lower with no O–O or metal–metal bond. A wider search can still find lower ones. A sputtered or ALD film isn't made so, and its structure may differ.", "known_errors": "An initial-state shift can have the wrong sign beside a defect: in our first 450 or so defects, r²SCAN's hole added 0.4 to 1.0 eV at a hydroxyl, and took 0.3 to 1.0 eV from a metal with trapped electrons, 0.2 ± 0.1 from a hydride's metal and 0.1 ± 0.2 from an O beside a vacancy. Beside a charged defect that was alone, with no free carriers, the shifts would be roughly 0.2 eV higher for each positive charge and lower for each negative one, which can be 100% of them, and that isn't added. The few drawn atoms leave the zero of the shifts with a hole unsure by about 0.04 eV, or 8% of a shift of 0.5 eV. In five defects' cells, a cutoff of 600 eV or four k-points moved r²SCAN's shifts by at most 0.01 eV, or 2% of their mean size. Between gases, such shifts were within about 5% of those of PySCF with all electrons, though each metal had only two or three gases. No larger cell was tried, and no second code has repeated a film.", "lab_check": "Against hydroxyls' measured O 1s shifts in eight crystalline hydroxides and oxyhydroxides, r²SCAN's were 14% (0.16 eV) off on average, mostly too small, which passes our bar of 25%. LAK's and HSE06's were 12% off. In amorphous InGaZnO₄, ZnGa₂O₄ and ZnAl₂O₄, seven separations of O 1s from a metal's line, less the same in that metal's own oxide, were 92% (0.23 eV) off in r²SCAN, which misses that bar, though the sources themselves scatter by 0.1 to 0.3 eV. The shifts of metal–metal bonds in GaSe and InSe had the right sign and were 33% too small, but are too few for a test. No shift at a vacancy or a hydride was checked.", "series": "XPS shifts: added H atoms in amorphous In–Zn oxide (In:Zn = 5:1)", "cell": {"name": "cell 1, site 108", "atoms_with_no_defect": "In60 Zn12 O102", "side_Å": 13.3, "film's_density_g/cm³": 6.63}, "charge": "−1", "hydrogen_is": "H on metal", "atoms_within_4_Å_of_the_defect_or_described_below,_by_their_numbers_in_this_cell,_xyz_in_Å": "H 174: 0.00 0.00 0.00; In 56: 1.49 1.02 0.25; O 96: -0.43 -2.18 1.33; In 38: -0.61 -2.40 -0.86; O 126: -0.45 -0.85 -2.46; In 33: -0.97 1.26 2.16; O 75: 0.98 0.58 2.46; O 108: -0.15 2.67 0.64; O 95: 1.97 1.31 -1.70; O 122: -2.62 0.84 0.99; O 78: 2.83 -0.64 0.57; O 114: -2.48 -1.56 -0.58; In 20: 1.55 -1.61 2.06; In 22: 0.31 1.08 -2.90; In 3: -2.90 0.46 -1.05; O 150: -1.57 2.08 -1.90; In 52: -2.61 -1.33 1.47; O 111: 1.28 -2.91 -1.46; O 102: 2.74 2.57 1.08", "about_this_form": ["This form came from a search for H on metal, which usually isn't the lowest at this charge: in r²SCAN a hydroxyl beside a metal–metal bond is often lower."], "atoms": [{"line": "O 1s of atom 75", "is": "the most changed O within 4 Å", "neighbours_(and_how_many_O_each_metal_has)": "Zn at 1.98 Å (4 O), In at 2.09 Å (5 O), In at 2.30 Å (6 O), In at 2.31 Å (5 O)", "from_the_defect_Å": 2.71, "in_the_perfect_film": "Zn at 2.08 Å (4 O), In at 2.09 Å (5 O), In at 2.17 Å (5 O), In at 2.37 Å (6 O)", "moved_from_there_Å": 0.16, "initial-state_shift_in_r²SCAN_eV": 0.18, "of_which_the_change_from_the_perfect_film_eV": -0.42, "shift_with_the_hole_eV": {"r²SCAN": 0.11, "LAK": 0.1, "HSE06": 0.07}}, {"line": "In 3d of atom 56", "is": "the nearest metal to an H on metal", "neighbours": "O at 2.03, 2.15, 2.16, 2.31 and 2.36 Å; H at 1.82 Å; nearest metal Zn at 2.98 Å", "from_the_defect_Å": 1.82, "in_the_perfect_film": "O at 1.99, 2.10, 2.11, 2.17 and 2.28 Å; nearest metal Zn at 2.92 Å", "moved_from_there_Å": 0.2, "initial-state_shift_in_r²SCAN_eV": -0.47, "of_which_the_change_from_the_perfect_film_eV": -0.5, "shift_with_the_hole_eV": {"r²SCAN": -0.55, "LAK": -0.6, "HSE06": -0.6}}], "other_atoms_within_4_Å": {"columns": "the atom (and its neighbours), its distance from the defect in Å, its initial-state shift in r²SCAN, and the change in that from the perfect film, in eV", "rows": ["O 96 (In4) 2.59 -0.13 -0.12", "In 38 (6 O) 2.62 -0.28 0.17", "O 126 (In4, was In3) 2.65 -0.52 0.14", "In 33 (5 O) 2.68 0.37 -0.15", "O 108 (In4) 2.75 0.11 -0.32", "O 95 (In3) 2.92 -0.58 -0.23", "O 122 (In3) 2.92 -0.03 -0.06", "O 78 (In4) 2.96 -0.23 -0.27", "O 114 (In3, was In4) 2.98 -0.40 0.01", "In 20 (6 O) 3.04 0.20 -0.11", "In 22 (6 O) 3.11 -0.32 0.09", "In 3 (5 O) 3.11 0.15 -0.05", "O 150 (In4) 3.22 0.61 -0.04", "In 52 (6 O) 3.28 -0.37 0.06", "O 111 (In3Zn) 3.50 -0.11 -0.01", "O 102 (In3Zn) 3.91 0.13 -0.08"]}, "initial-state_shifts_in_r²SCAN_of_the_cell's_102_O": {"mean_change_from_the_perfect_film_of_the_11_within_4_Å_eV": -0.13, "greatest_eV": {"here": 0.71, "at_the_same_sites_in_the_perfect_film": 0.69}, "number_over_+0.8_eV": {"here": 0, "at_the_same_sites_in_the_perfect_film": 0}}, "rough_addition_to_the_shifts_beside_the_defect_if_it_were_alone,_with_no_background_or_free_carriers,_as_a_point_charge_in_the_film's_calculated_static_permittivity_eV": -0.16, "mean_seconds_for_one_hole_on_16_vCPUs,_with_the_last_two_starting_from_r²SCAN's_orbitals": {"the start in PBEsol": 259, "r²SCAN": 411, "LAK": 594, "HSE06": 2516}, "run_times": ["r²SCAN ground state, with core levels and field gradients, in VASP, 2 runs (174 to 175 atoms): 608 to 740 s each on 16 vCPUs (AMD EPYC).", "single points with a core hole in r²SCAN, then LAK, then HSE06, in VASP, 2 runs (175 atoms): 3,717 to 3,848 s each on 16 vCPUs (AMD EPYC).", "LAK ground state, with core levels and field gradients, in VASP (175 atoms): 658 s on 16 vCPUs (Intel Xeon).", "HSE06 ground state, with core levels and field gradients, in VASP (175 atoms): 2,260 s on 16 vCPUs (Intel Xeon)."]}